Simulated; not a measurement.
{"formula": "Y4Mg3Zn", "space_group": "P4/mmm", "property": "relaxed structure and formation energy", "method": {"name": "r²SCAN", "program": "dft", "known_error": "On alloys and other crystals with few anions or none in our tests, it missed measured formation enthalpies by 0.05 eV per atom and volumes by 1.5% on average. Its competing phases and elements may have used any of our builds. Put on one zero, their energies agreed within 0.13 meV per atom in nine of ten, but about one magnetic run in fifty ended in another state."}, "notes": ["A learned potential took the relaxation's first steps, and DFT finished it. No distortion of lower symmetry was looked for, except any that an order of spins or orbitals brings, so the crystal may be unstable against one.", "The hull is built from a list of measured and predicted phases of these elements, in the same method. Most of those were relaxed by a learned potential and then loosely by DFT, which in a few left the potential's cell as it was.", "In our tests the cohesive energies of 22 transition metals missed by 0.4 eV per atom on average, and a compound carries its elements' errors in proportion.", "The states at the Fermi level are averaged over about 0.1 eV.", "A label such as Y1 counts that element's sites, in the structure's order.", "The formation energy is relative to hcp Y (ferromagnetic in r²SCAN, unlike the real metal; the moments lower that metal by about 40 meV per Y atom), hcp Mg and hcp Zn.", "Our list of phases has no other structure of this formula, so none was compared."], "caution": "Some of these results are doubtful; see the notes after them.", "structure": {"cell": {"a": 3.707, "c": 15.368}, "sites": [["Y", "2g", 0, 0, 0.1304], ["Y", "2g", 0, 0, 0.3901], ["Mg", "1c", 0.5, 0.5, 0], ["Mg", "2h", 0.5, 0.5, 0.2577], ["Zn", "1d", 0.5, 0.5, 0.5]], "relaxed_in": "r²SCAN", "before_relaxation": {"source": "a calculated one from the Alexandria database", "space_group": "P4/mmm", "cell": {"a": 3.705, "c": 15.329}, "sites": [["Y", "2g", 0, 0, 0.1294], ["Y", "2g", 0, 0, 0.3882], ["Mg", "1c", 0.5, 0.5, 0], ["Mg", "2h", 0.5, 0.5, 0.2569], ["Zn", "1d", 0.5, 0.5, 0.5]]}}, "values": {"formation_energy_eV_per_atom": -0.176, "energy_above_hull_meV_per_atom": 5, "cohesive_energy_eV_per_atom": 3.06, "band_gap_eV": 0.0, "states_at_fermi_level_per_eV_per_atom": 0.83, "unenhanced_sommerfeld_coefficient_mJ_per_K2_per_mol_of_atoms": 1.95, "density_g_per_cm3": 3.88, "volume_Å3_per_atom": 26.39, "magnetic_order": "ferromagnetic", "kind_of_order_is_decided_in_this_method": false, "net_moment_μB_per_formula_unit": 0.45, "dimensions_of_bonding": 3, "is_polar": false, "nearest_neighbours_Å": {"Y–Zn": 3.12, "Y–Mg": 3.27}, "neighbours": {"Y1": "8 Mg (4 at 3.27 and 4 at 3.30 Å) and 4 Y at 3.71 Å", "Y2": "4 Zn at 3.12 Å, 4 Mg at 3.32 Å and 5 Y (1 at 3.38 and 4 at 3.71 Å)", "Mg1": "8 Y at 3.30 Å and 4 Mg at 3.71 Å", "Mg2": "8 Y (4 at 3.27 and 4 at 3.32 Å), 4 Mg at 3.71 Å and 1 Zn at 3.72 Å", "Zn": "8 Y at 3.12 Å [cube]"}, "shortest_distances_of_other_pairs_Å": {"Zn–Zn": 3.71}, "lowest_mixture_of_other_formulas": [{"formula": "YMg", "space_group": "Pm-3m", "share_of_atoms": 0.625, "formation_energy_eV_per_atom": -0.112, "structure_is_from": "the Materials Project"}, {"formula": "Y2Zn", "space_group": "Pnma", "share_of_atoms": 0.188, "formation_energy_eV_per_atom": -0.273, "structure_is_from": "OQMD"}, {"formula": "YMgZn", "space_group": "P-62m", "share_of_atoms": 0.188, "formation_energy_eV_per_atom": -0.317, "structure_is_from": "the Materials Project"}], "energy_above_that_mixture_meV_per_atom": 5}, "notes_on_the_results": {"notes": ["The relaxed crystal is itself among the listed phases, one from Alexandria.", "The magnetic order is undecided, since a rougher run with opposed spins, which are slight within the atomic spheres, ended near or below parallel spins and wasn't followed up. DFT often gives a metal weak moments that the real one lacks, so this one's may not be real."]}, "run_times": {"relaxation_and_ground_state": ["The learned potential PET-MAD, first guess at the structure, which DFT may not use (8 atoms): 15 s on 4 vCPUs (Intel Xeon).", "r²SCAN single point, 12 runs: from 9 s (8 atoms, 196 k-points, light settings) to 67 s (8 atoms, 196 k-points, spin-polarised, light settings) on 4 vCPUs (Intel Xeon), summing to 5.0 min.", "r²SCAN relaxation (8 atoms, 196 k-points, spin-polarised, 5 steps): 58 s on 4 vCPUs (Intel Xeon Platinum 8488C).", "r²SCAN single point with band energies (8 atoms, 400 k-points, bands at 123 k-points, spin-polarised): 39 s on 4 vCPUs (Intel Xeon 6975P-C).", "Together these used 27 vCPU-minutes."]}}